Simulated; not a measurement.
{"formula": "Cs2PdF6", "space_group": "Fm-3m", "property": "phonon spectrum", "method": {"name": "harmonic phonons by finite displacements in r²SCAN", "program": "The DFT code for the forces and phonopy 4.13 for the interpolation, with our own scripts for the force constants and sums", "known_error": "In our tests of r²SCAN on insulators without moments, the highest optical frequency at Γ, without any longitudinal shift, was typically 1.3% from the measured one (91 crystals) and the entropy at 298 K 1.2% (62), with nine in ten within about 6 and 4%, but one soft polar mode was 30% too low."}, "notes": ["The force constants are from frozen waves at 6 distinct wavevectors, on a superlattice that is at least 18 Å across.", "The LO–TO splitting is from Born charges and ε∞ found by perturbation theory with r²SCAN.", "The optical frequencies at Γ are without the shift of the longitudinal modes.", "The sums over the modes are given whether or not the crystal survives to each temperature, and leave out anharmonicity and thermal expansion.", "An instability between the calculated wavevectors could be missed, as could a weak one to a uniform strain.", "The Debye temperature is that of a Debye spectrum with the same mean frequency, and can lie far from the usual one, which rests on the sound waves.", "The dispersion's lines are in the reciprocal axes of the conventional cell, and run from Γ up to the wave that doubles the primitive cell. A point with * is interpolated, which is least sure for the lowest branches, and can make a real mode imaginary. At ζ = 0 the longitudinal modes have their shift for that direction.", "The remaining notes are on the crystal's structure and ground state.", "In our tests on compounds of Rh, Ir, Pd, Pt or Au with oxygen or a halogen, the gap in r²SCAN was typically 30 to 50% narrower than HSE06's, which may itself be too wide."], "structure": {"cell": {"a": 9.012}, "sites": [["Cs", "8c", 0.25, 0.25, 0.25], ["Pd", "4a", 0, 0, 0], ["F", "24e", 0.213, 0, 0]], "relaxed_in": "r²SCAN", "starting_structure": "a measured one from the Crystallography Open Database"}, "values": {"has_imaginary_modes": false, "highest_frequency_cm-1": 615, "optical_frequencies_at_gamma_cm-1": [63, 63, 63, 79, 79, 79, 84, 84, 84, 220, 220, 220, 234, 234, 234, 280, 280, 280, 534, 534, 552, 587, 587, 587], "highest_longitudinal_frequency_at_gamma_cm-1": 615, "frequencies_at_zone_boundary_cm-1": {"L": [31, 31, 56, 56, 63, 73, 76, 78, 78, 85, 91, 91, 220, 220, 234, 236, 237, 237, 280, 280, 288, 535, 535, 552, 583, 583, 612], "X": [46, 46, 47, 47, 50, 77, 78, 78, 82, 88, 91, 91, 219, 219, 236, 236, 237, 237, 281, 281, 289, 534, 539, 552, 587, 587, 600]}, "dispersion_cm-1": {"(ζ, 0, 0)": {"ζ = 0": [0, 0, 0, 63, 63, 63, 79, 79, 84, 84, 84, 109, 220, 220, 220, 234, 234, 234, 281, 281, 286, 534, 534, 552, 587, 587, 615], "ζ = 1/2": [24, 24, 44, 58, 60, 60, 77, 77, 86, 88, 88, 102, 219, 219, 228, 235, 235, 236, 281, 281, 288, 534, 536, 552, 587, 587, 608], "ζ = 1": [46, 46, 47, 47, 50, 77, 78, 78, 82, 88, 91, 91, 219, 219, 236, 236, 237, 237, 281, 281, 289, 534, 539, 552, 587, 587, 600]}, "(ζ, ζ, 0)": {"ζ = 0": [0, 0, 0, 63, 63, 63, 79, 79, 84, 84, 84, 109, 220, 220, 220, 234, 234, 234, 281, 281, 286, 534, 534, 552, 587, 587, 615], "ζ = 1/2": [31, 37, 55, 56, 56, 66, 76, 77, 87, 89, 90, 91, 220, 226, 228, 235, 236, 237, 280, 283, 287, 535, 535, 552, 583, 590, 606], "ζ = 1": [46, 46, 47, 47, 50, 77, 78, 78, 82, 88, 91, 91, 219, 219, 236, 236, 237, 237, 281, 281, 289, 534, 539, 552, 587, 587, 600]}, "(ζ, ζ, ζ)": {"ζ = 0": [0, 0, 0, 63, 63, 63, 79, 79, 84, 84, 84, 109, 220, 220, 220, 234, 234, 234, 281, 281, 286, 534, 534, 552, 587, 587, 615], "ζ = 1/4*": [21, 21, 38, 61, 61, 64, 79, 79, 85, 88, 88, 100, 220, 220, 228, 234, 236, 236, 280, 280, 287, 534, 534, 552, 586, 586, 614], "ζ = 1/2": [31, 31, 56, 56, 63, 73, 76, 78, 78, 85, 91, 91, 220, 220, 234, 236, 237, 237, 280, 280, 288, 535, 535, 552, 583, 583, 612]}}, "density_of_states": {"bin_width_cm-1": 40, "percent_of_modes": [6, 24, 15, 0, 0, 22, 0, 11, 0, 0, 0, 0, 0, 11, 8, 3]}, "mean_frequency_cm-1": 239, "mean_frequency_by_element_cm-1": {"Cs": 60, "Pd": 269, "F": 293}, "debye_temperature_of_the_mean_frequency_K": 458, "widest_gap_cm-1": 244, "branch_groups": [{"branches": 12, "range_cm-1": [0, 109], "kinetic_energy_percent": {"Cs": 50, "F": 37, "Pd": 13}}, {"branches": 6, "range_cm-1": [219, 237], "kinetic_energy_percent": {"F": 100}}, {"branches": 3, "range_cm-1": [280, 289], "kinetic_energy_percent": {"F": 84, "Pd": 16}}, {"branches": 2, "range_cm-1": [533, 539], "kinetic_energy_percent": {"F": 100}}, {"branches": 1, "range_cm-1": [552, 552], "kinetic_energy_percent": {"F": 100}}, {"branches": 3, "range_cm-1": [582, 615], "kinetic_energy_percent": {"F": 68, "Pd": 32}}], "zero_point_energy_meV_per_atom": 44.4, "vibrational_free_energy_meV_per_atom": {"50 K": 43, "100 K": 38, "200 K": 18, "298 K": -12, "600 K": -143, "1000 K": -374}, "vibrational_entropy_J_per_K_mol_atoms": {"50 K": 6.2, "100 K": 13.7, "200 K": 25.0, "298 K": 33.1, "600 K": 49.1, "1000 K": 61.5}, "isochoric_heat_capacity_J_per_K_mol_atoms": {"50 K": 8.5, "100 K": 13.5, "200 K": 18.9, "298 K": 21.4, "600 K": 23.9, "1000 K": 24.5}, "isochoric_specific_heat_at_298_K_J_per_g_K": 0.397, "mean_on_site_force_constant_N_per_m": {"Cs": 31, "Pd": 804, "F": 133}, "rms_displacement_along_one_axis_at_298_K_Å": {"Cs": 0.156, "Pd": 0.134, "F": 0.171}, "rms_displacement_along_one_axis_at_0_K_Å": {"Cs": 0.049, "Pd": 0.042, "F": 0.073}}, "ground_state": {"method": "r²SCAN", "program": "dft", "energy_above_hull_meV_per_atom": 0, "magnetic_order": "none"}, "notes_on_the_results": {"notes": ["The zone's boundary is listed only where a wave doubles the cell. The softest mode there has 51% of its kinetic energy on Cs, 25% on F and 25% on Pd, and moves the atoms mostly across the wavevector."]}, "run_times": {"this_property": ["r²SCAN single point, 5 runs (9 atoms, 128 k-points): 8 to 21 s each on 4 vCPUs (AMD EPYC), summing to 88 s.", "r²SCAN single point, 18 runs: from 12 s (18 atoms, 64 k-points) to 30 s (36 atoms, 32 k-points) on 16 vCPUs (AMD EPYC), summing to 5.9 min.", "r²SCAN DFPT permittivity and Born charges with their ground state (9 atoms, 5×5×5 k-mesh, further k-points of its own for the field's response): 20 s on 4 vCPUs (AMD EPYC).", "phonopy, phonon spectrum and thermal properties from given force constants (9 atoms): 2 s on 4 vCPUs (Intel Xeon).", "phonopy, phonon density of states from given force constants (9 atoms): 2 s on 4 vCPUs (Intel Xeon).", "phonopy, phonon dispersion from given force constants (9 atoms): 2 s on 4 vCPUs (Intel Xeon).", "Together these used 1.7 vCPU-hours."]}}